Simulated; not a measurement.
{"formula": "Al4Sb3As", "space_group": "P-43m", "property": "a calculation that gave no result", "of": {"calculation": "a search for hops in a learned potential", "settings": {"ion": "As", "by": "vacancy"}}, "method": {"name": "a search for hops in a learned potential, for the crystal as relaxed in r²SCAN+rVV10", "program": "UPET 0.3.1, and the DFT code"}, "notes": ["The remaining notes are on the crystal's structure and ground state.", "Without spin–orbit coupling, a narrow gap in r²SCAN+rVV10 of a compound of Sb, Te, Hg or Tl can be too wide as well as too narrow.", "With spin–orbit coupling a gap in r²SCAN+rVV10 is usually too narrow, so it needn't be nearer the real one than the gap without."], "structure": {"cell": {"a": 6.035}, "sites": [["Al", "4e", 0.2402, 0.2402, 0.2402], ["Sb", "3c", 0, 0.5, 0.5], ["As", "1a", 0, 0, 0]], "relaxed_in": "r²SCAN+rVV10", "starting_structure": "an ordered model of a disordered alloy, made by putting other elements into a structure from the Materials Project or the Crystallography Open Database and relaxing it with the learned potential PET-OMat"}, "ground_state": {"method": "r²SCAN+rVV10", "program": "dft", "energy_above_hull_meV_per_atom": 25, "magnetic_order": "none"}, "notes_on_the_results": {"notes": ["No barrier is given for As by vacancies, since the search in the learned potential failed to reach the saddle of a hop that may decide the barrier, and a second search, in PET-OMat, gave no sound path either. So DFT had no sound path to calculate. The search ran in the learned potential PET-MAD, in a supercell of 64 atoms that repeats every 12.1 Å, with the crystal's lattice held. The vacancy and its saddles were then relaxed again in a cell of 256 atoms (20.9 Å), whose energies are given. The potential has no notion of charge. Energies are counted from the vacancy's lowest form. The lowest hop is one of 6.04 Å along ⟨100⟩, with its saddle at 4.36 eV. Of 2 candidate hops, 1 was followed to a saddle. As the potential relaxes them, without DFT, the hops that it followed to a saddle cross the crystal in all three directions at 4.36 eV, which is at best an upper limit. That figure doesn't count as a value. Halfway along, and roughly relaxed by the potential in the smaller cell, one hop whose saddle wasn't reached lies at 4.56 eV. The search broke down there, so that is no result. Its band had its highest image at 5.49 eV when given up, which is no result either. The search was then repeated with PET-OMat as the potential. As the potential relaxes them, without DFT, the hops that it followed to a saddle cross the crystal in all three directions at 3.81 eV, which is at best an upper limit. That figure doesn't count as a value. Halfway along, and roughly relaxed by the potential in the smaller cell, one hop whose saddle wasn't reached lies at 3.79 eV. The search broke down there, so that is no result. Its band had its highest image at 8.38 eV when given up, which is no result either. Every barrier, place, length and energy here, but the perfect crystal's, comes from structures that the learned potential relaxed and DFT didn't. Fixed settings of the search for hops, unless a run says otherwise: BFGS relaxes the defect's forms to 0.015 eV/Å or for 150 steps, whichever comes first. A band starts with 5 to 9 images between its ends, and has springs of 1 eV/Å² and the improved tangent. FIRE moves it to 0.3 eV/Å or for 25 steps, and then, with its top image climbing and looser limits for the others, to 0.04 eV/Å or for 80 steps. A band that passes a resting place is split there. A top image that hasn't settled is then moved on its own, by BFGS. A hop is given up if its ends relax to other places, if over 0.12 eV/Å is left on its top image, or if an atom jumps over 2.2 Å between images. In a larger cell BFGS relaxes each form and saddle to 0.01 eV/Å or for 110 steps, with a saddle kept from moving along its band. Any band still running 120 minutes into the search is stopped, and so is any relaxation at 180 minutes. Within one search, any second potential only recalculates the energies, with no atom moved, and its figures aren't given here."]}, "run_times": {"this_calculation": ["The learned potential PET-MAD, relaxations and nudged elastic bands for a vacancy's hops (63 atoms, at least 1 path, minima and saddles relaxed again with 255 atoms): 9.8 min on 16 vCPUs (AMD EPYC).", "The learned potential PET-OMat, relaxations and nudged elastic bands for a vacancy's hops (63 atoms, at least 1 path, minima and saddles relaxed again with 255 atoms): 8.3 min on 16 vCPUs (AMD EPYC).", "Together these used 4.8 vCPU-hours."]}}